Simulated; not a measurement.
{"property": "capture of carriers at a defect's level", "host": "β-Ga₂O₃", "formula": "Ga2O3", "space_group": "C2/m", "defect": "C on a site of O next to F on a site of O", "symbol": "C_O–F_O", "level": "(+3/+2)", "lies_on": "site 1 of O's 3 kinds (3 Ga at a mean 1.91 Å in the crystal) and site 1 of O's 3 kinds (3 Ga at a mean 1.91 Å in the crystal)", "series": ["Capture at the levels of C_O–F_O in β-Ga₂O₃", "Capture at the (+3/+2) level of C_O in β-Ga₂O₃, alone and with a neighbouring defect", "Capture at the (+3/+2) level of F_O in β-Ga₂O₃, alone and with a neighbouring defect"], "method": "Every value is calculated by DFT, and not measured, in our plane-wave PAW DFT code. Each is under its method's name: the screened hybrid HSE06; DD-r²SCAN, which is r²SCAN with a share of 1/ε∞ = 0.265 of unscreened exact exchange; the middle-range hybrid HISS; or plain r²SCAN, whose gap is too narrow. The cell has 170 sites, on r²SCAN's lattice, with one mean-value k-point and smooth cutoffs centred on 510 eV (HSE06 and HISS) and 570 eV (DD-r²SCAN and r²SCAN). Each charge's start came from a search of many sites, shapes and spins in r²SCAN and HSE06, on an earlier build. HSE06 relaxed those starts. To find two states that a downhill path joins, one charge's structure is then given the other charge and relaxed. Each method relaxed both states at those spins, and followed each along the line through the minima, with closed shells kept unpolarised. Lower electronic states were searched for at both minima's structures, and not at the other points. The points take a looser SCF tolerance than the default, which moved a test's energy by under 0.2 meV. Where the carrier leaves its orbital on the defect, the difference of the two curves is extended as a straight line. Levels have Kumagai and Oba's correction (Phys. Rev. B 89, 195205), and count from that method's own band edges. The ions beyond the cell are added, as a second vibration that a point charge displaces, to the relaxation energies, Huang–Rhys factors, light, barriers and cross-sections. Cross-sections follow Alkauskas, Yan and Van de Walle (Phys. Rev. B 90, 075202), on each method's anharmonic curves. All take HSE06's electron–phonon coupling with the bands within 26 meV of the edge, uncorrected for the cell's charge, and a point charge's Sommerfeld factor at HSE06's harmonic mean mass. That analysis is by our own code. There is no spin–orbit coupling, dispersion term, vibrational entropy or narrowing of the gap by vibrations.", "lab_check": {"result": "This kind missed most of the marks that were set before it was compared with measurements. Only its levels passed. The figures are HSE06's, mostly for Si, Ge and GaN, and no gate oxide or silicon nitride was checked.", "levels": "Passed in HSE06 and DD-r²SCAN, and missed in the other two. 55 of 57 were found, and missed by 0.13 eV on average (10% of the gap), and by up to 0.67. DD-r²SCAN's missed by 0.13, HISS's by 0.18 and r²SCAN's by 0.28. Differences within a host missed by 0.14 eV, which is 90% of their mean size, though those over 0.2 eV had the right sign in 93% of pairs. The only three in oxides (Ga₂O₃ and ZnO) were all about 0.4 eV too shallow (34 to 71% of their depth). HSE06's gaps of GaN and AlN are 8% too narrow, and the other hybrids' 5 to 16% too wide. Oxides' gaps may be further off.", "relaxation_energies": "Missed. 20 were too large by 0.17 eV on average (53% of the measured mean), as an offset and not a factor, and the other hybrids' were larger still. In GaN about 0.07 eV of that comes from how the measured ones are defined. Changes within a host were good to 28%, and those over 0.1 eV had the right sign in 96% of pairs. Ten phonon energies were 37% too low, largely as they leave out the ions beyond the cell.", "light": "Missed. All 16 energies were too low, by 0.45 eV on average (17%; DD-r²SCAN's missed by 12% and HISS's by 11%) and by up to 1.3 in ZnO, though changes over 0.2 eV within a host all had the right sign. Ten widths in GaN were within 11% on average, but their order was unreliable.", "cross_sections": "Missed badly. 30 of 44 got a value. The 16 that release under three times their relaxation energy were off by a median factor of 10, and by up to 10⁵. The other 14 were off by a median factor of about 6,000, and by up to 10¹⁰ or more, nearly all too low, as were all 7 at attractive centres.", "barriers": "Missed. The cross-sections' own had a value for only 11, which missed by 0.02 eV on average, or as much as their size. Of the 16 classical barriers on the curves, 8 were under 0.1 eV, and the rest were 0.12 to 2.3 eV. So a high barrier or a small cross-section here doesn't show that the real capture is slow."}, "known_error": "A random sample, of 69 levels of 25 defects, was repeated in HSE06 in a cell about twice as large, at one k-point. In gaps over 2 eV the levels moved by 0.3% of the gap on average, the relaxation energies by 1.5% of their mean and the barriers by 5% of theirs. In narrower gaps those were 1.3%, 7% and 27%, the last mostly in a few cases. Cross-sections typically moved under twofold, but at worst by over 10⁵ (in Ge). By the later, fuller set of those repeats, about one in nine distances between the minima, and one in seven Huang–Rhys factors, moved by 10% or more. Searching 26 crossings in all coordinates changed their barriers by about 20% of their mean, and lowered 5 by over 0.1 eV. In a small cell, VASP's HSE06 repeated 172 sums of the two relaxation energies to 0.3% of their mean in the wider gaps, and to 0.5% in the narrower. In one more it ended in another electronic state, and was 55% higher. A barrier that rests on an extended curve is rough. Searching 61 defects again, with three times the random moves, found a lower state at 7 of their 183 stable charges (4%).", "definitions": "Q is the mass-weighted distance along the straight line from the higher charge's minimum (x = 0) to the lower's (x = 1). A charge's relaxation energy is its energy at the other's structure above its own minimum. Its phonon energy is from the cell's curvature along Q about that minimum, and its Huang–Rhys factor counts the phonons in its relaxation. A barrier on the curves is the least classical energy at which the two states meet, with the carrier at its band's edge. Tunnelling or a crossing off the line can make a real activation energy far lower, and a repulsive centre's field adds to it. Marcus's is (released − λ)²/4λ, for the mean relaxation energy λ, where the two are within twofold. A capture is inverted if it releases more than the final charge's relaxation energy. Light's energies are vertical ones, between the level and that band's edge. They're given where they lie in the gap and both charges keep the carrier on the defect, and don't show that it glows. A width is at half height, for a Gaussian. It takes one vibration along the line for all those in the cell, and so is narrower than they would give wherever soft and stiff ones both take part. A cross-section is for direct capture by many phonons alone, into one final structure, and is the coefficient over √(3kT/m), with the density-of-states mass. It leaves out capture through excited or hydrogen-like states, other vibrations, Auger capture and light, so a real one can be far larger. The carrier is taken to be in its band, though many oxides trap holes by themselves. A host's atom between the sites, with an empty site beside it, has sometimes just swung aside by about 1 Å, with its bonds whole. A small v is a vacancy.", "notes_with_values_in_HSE06_unless_they_name_another_method": ["In this host HSE06 traps a hole with no defect, about 0.24 eV from its band's edge. So a defect binds one only by as much as its level is deeper than that.", "Some of these results are doubtful; see the notes after them."], "band_gap_eV": {"HSE06": 4.21, "DD-r²SCAN": 5.54, "HISS": 5.39, "r²SCAN": 3.02}, "level_above_valence_band_eV": {"HSE06": 2.47, "DD-r²SCAN": 3.1, "HISS": 3.14, "r²SCAN": 1.49}, "distance_between_the_minima_u½Å": {"HSE06": 2.8, "DD-r²SCAN": 2.85, "HISS": 2.87, "r²SCAN": 2.76}, "longest_move_of_an_atom_Å": {"HSE06": 0.15, "DD-r²SCAN": 0.17, "HISS": 0.16, "r²SCAN": 0.15}, "part_of_each_relaxation_energy_from_ions_beyond_the_cell_eV": 0.3, "states": [{"charge": 3, "net_spin_μB": 0, "structure_in_HSE06": "One O lies between the sites, with 1 C at 1.26 Å and 2 Ga at 2.00 to 2.56 Å. One C lies 0.97 Å from a 3-fold site of O, with 1 O at 1.26 Å and 2 Ga at 2.00 to 2.07 Å. One F lies on a 3-fold site of O, with 3 Ga at 1.91 to 2.40 Å. A 3-fold site of O is empty, 1.04 Å from the O, 2.22 Å from the C and 3.13 Å from the F.", "relaxation_energy_eV": {"HSE06": 1.32, "DD-r²SCAN": 1.41, "HISS": 1.43, "r²SCAN": 1.24}, "phonon_energy_meV": {"HSE06": 34, "DD-r²SCAN": 35, "HISS": 35, "r²SCAN": 34}, "Huang_Rhys_factor": {"HSE06": 34.0, "DD-r²SCAN": 35.0, "HISS": 36.0, "r²SCAN": 32.0}}, {"charge": 2, "net_spin_μB": 1, "structure_in_HSE06": "One C lies 0.88 Å from a 3-fold site of O, with 1 O at 1.39 Å and 2 Ga at 1.93 to 2.00 Å. One F lies 0.32 Å from a 3-fold site of O, with 3 Ga at 1.90 to 2.40 Å. Those two atoms are 2.72 Å apart. Of the host's other atoms, these have drawn apart: Ga–O from 1.94 to 3.08 Å.", "relaxation_energy_eV": {"HSE06": 1.26, "DD-r²SCAN": 1.34, "HISS": 1.37, "r²SCAN": 1.19}, "phonon_energy_meV": {"HSE06": 32, "DD-r²SCAN": 33, "HISS": 33, "r²SCAN": 32}, "Huang_Rhys_factor": {"HSE06": 34.0, "DD-r²SCAN": 36.0, "HISS": 36.0, "r²SCAN": 32.0}}], "electron_capture": {"reaction": "C_O–F_O(+3) + e⁻ → C_O–F_O(+2)", "centre": "attractive", "energy_released_eV": {"HSE06": 1.74, "DD-r²SCAN": 2.44, "HISS": 2.25, "r²SCAN": 1.53}, "barrier_rests_on_an_extended_curve_in": "HSE06, DD-r²SCAN and r²SCAN", "barrier_on_the_curves_eV": {"HSE06": 0.05, "r²SCAN": 0.03}, "Marcus's_barrier_eV": {"HSE06": 0.04, "DD-r²SCAN": 0.21, "HISS": 0.13, "r²SCAN": 0.02}, "emitted_light_eV": {"HSE06": 0.48, "DD-r²SCAN": 1.1, "HISS": 0.88, "r²SCAN": 0.34}, "its_width_at_0_K_eV": {"DD-r²SCAN": 0.56, "HISS": 0.56}, "absorbed_light_that_frees_the_carrier_eV": {"HSE06": 3.06, "DD-r²SCAN": 3.85, "HISS": 3.68, "r²SCAN": 2.77}, "direct_multiphonon_cross_section_at_300_K_cm²": {"HSE06": 1.9e-14, "DD-r²SCAN": 1.2e-16, "HISS": 1.2e-15, "r²SCAN": 3.4e-14}, "its_range_among_the_hybrids_in_decades": 2.2, "in_HSE06": {"coupling_eV_per_u½Å": 0.018, "coupling_taken_at": "C_O–F_O(+2)", "Sommerfeld_factor_at_300_K": 23.0, "coefficient_at_300_K_cm³_per_s": 4.4e-07, "cross_section_cm²": {"150 K": 2.8e-14, "450 K": 1.6e-14}, "its_activation_energy_near_300_K_eV": -0.01}}, "hole_capture": {"reaction": "C_O–F_O(+2) + h⁺ → C_O–F_O(+3)", "centre": "repulsive", "energy_released_eV": {"HSE06": 2.47, "DD-r²SCAN": 3.1, "HISS": 3.14, "r²SCAN": 1.49}, "barrier_on_the_curves_eV": {"r²SCAN": 0.01}, "Marcus's_barrier_eV": {"HSE06": 0.27, "DD-r²SCAN": 0.54, "HISS": 0.54, "r²SCAN": 0.02}, "emitted_light_eV": {"HSE06": 1.15, "DD-r²SCAN": 1.69, "HISS": 1.71, "r²SCAN": 0.25}, "its_width_at_0_K_eV": {"HSE06": 0.56, "DD-r²SCAN": 0.58, "HISS": 0.58}, "absorbed_light_that_frees_the_carrier_eV": {"HSE06": 3.73, "DD-r²SCAN": 4.44, "HISS": 4.51, "r²SCAN": 2.68}, "doubts_on_the_cross_section": "A point charge overstates the repulsion of so heavy or weakly screened a carrier.", "direct_multiphonon_cross_section_at_300_K_cm²": {"HSE06": "under 1e-24", "DD-r²SCAN": "under 1e-24", "HISS": "under 1e-24", "r²SCAN": 1.6e-24}, "in_HSE06": {"coupling_eV_per_u½Å": 0.0049, "coupling_taken_at": "C_O–F_O(+3)", "Sommerfeld_factor_at_300_K": 2.8e-09}}, "agreement_between_methods": {"the_level_lies": {"in the gap's upper half": "HSE06, DD-r²SCAN and HISS", "in the gap's lower half": "r²SCAN"}, "the_lower_barrier_on_the_curves_is": {"the electron's": "HSE06, DD-r²SCAN and HISS", "neither, within 0.05 eV or both too high": "r²SCAN"}, "the_electron's_capture_is": {"inverted": "HSE06, DD-r²SCAN, HISS and r²SCAN"}, "the_hole's_capture_is": {"inverted": "HSE06, DD-r²SCAN, HISS and r²SCAN"}, "range_of_λ_among_the_hybrids_as_percent_of_its_mean": 8}, "atoms_in_HSE06": {"orbital_that_takes_the_carrier": "By Löwdin's projections at x = 0.5 and one k-point, which can make like atoms differ, it has 57% on C1 (mostly p) and 18% on O1 (mostly p), and 2% on the half of the atoms that is furthest from the defect.", "bonds_and_near_distances_that_change_most_Å_from_+3_to_+2": ["O1–Ga6 2.556 → 2.281", "O2–Ga9 2.304 → 2.146", "O1–C1 1.262 → 1.393", "Ga2–O1 1.999 → 1.901", "Ga3–C1 2.002 → 1.931", "Ga4–C1 2.070 → 2.000"], "columns": "atom | place at x = 0, in Å from the defect's middle | move to x = 1, in Å | moments at x = 0 and 1, in μB | Bader charges likewise", "nearest_atoms": ["C1 | -0.63 0.90 0.26 | -0.01 0.10 0.01 | 0.00 0.54 | 0.24 -0.32", "F1 | -1.16 -1.60 0.40 | 0.03 -0.07 0.01 | 0.00 0.02 | -0.80 -0.81", "O1 | 0.56 0.58 -0.01 | 0.09 0.04 -0.09 | 0.00 0.16 | -1.26 -1.25", "Ga1 | -1.73 -1.46 -1.42 | 0.00 0.04 0.04 | 0.00 0.01 | 2.01 2.01", "Ga2 | 1.79 0.14 1.51 | -0.04 0.04 -0.12 | 0.00 0.01 | 1.97 1.97", "Ga3 | -1.62 1.60 -1.33 | -0.02 -0.01 0.05 | 0.00 0.05 | 1.81 1.78", "Ga4 | -1.55 0.18 1.96 | 0.05 0.02 -0.09 | 0.00 0.04 | 1.89 1.86", "Ga5 | -1.54 -3.04 1.85 | 0.00 0.00 0.00 | 0.00 0.00 | 2.07 2.07", "Ga6 | 1.62 1.79 -1.99 | -0.08 -0.03 0.13 | 0.00 0.00 | 2.03 2.04", "Ga7 | 1.67 -1.58 -2.03 | -0.02 0.01 0.02 | 0.00 0.00 | 2.02 2.02", "Ga8 | -1.58 3.35 1.98 | 0.05 -0.06 -0.07 | 0.00 0.05 | 2.01 1.99", "O2 | 0.31 3.05 2.34 | 0.05 0.08 0.07 | 0.00 0.02 | -1.34 -1.34", "Ga9 | 0.22 4.74 3.90 | 0.01 -0.04 -0.03 | 0.00 0.00 | 2.05 2.05"]}, "curves_in_HSE06": {"columns": "x | Q in u½Å | the cell's energy in eV above its own minimum, of C_O–F_O(+3) | of C_O–F_O(+2). Brackets mark a point that the curve leaves out, as one charge's electrons are changing their state there or before it, and a dash one that wasn't obtained.", "points": ["-1.44 | -4.04 | 2.616 | –", "-1.08 | -3.02 | 1.414 | –", "-0.72 | -2.02 | 0.613 | –", "-0.36 | -1.01 | 0.149 | (1.644)", "0.00 | 0.00 | 0.000 | 0.966", "0.25 | 0.70 | 0.067 | 0.544", "0.50 | 1.40 | 0.264 | 0.242", "0.75 | 2.10 | 0.584 | 0.061", "1.00 | 2.80 | 1.022 | 0.000", "1.38 | 3.86 | 1.904 | 0.142", "1.78 | 4.98 | 3.095 | 0.607", "2.18 | 6.09 | 4.512 | 1.414", "2.57 | 7.20 | (6.108) | 2.625"]}, "host_crystal": {"primitive_cell_Å": ["0.0000 3.0398 0.0000", "-1.3888 0.0000 5.6410", "6.1283 -1.5199 0.0022"], "supercell_matrix": [[-2, -2, -1], [-4, 1, 0], [1, -1, -2]], "nearest_image_Å": 12.6, "means_over_directions_in_r²SCAN": {"optical_permittivity": 3.78, "static_permittivity": 11.0, "mean_longitudinal_optical_phonon_meV": 80}, "masses_of_one_band_and_valley_in_HSE06": {"electron": {"density_of_states": 0.27, "harmonic_mean": 0.27}, "hole": {"density_of_states": 3.7, "harmonic_mean": 3.6}}}, "notes_on_the_results": {"notes_with_values_in_HSE06_unless_they_name_another_method": ["C_O–F_O(+2) is never the lowest charge (a negative U), by at least 0.40 eV: +3 and +1 are equal at 2.07 eV from the valence band's edge, though their lowest states and its own aren't all on one kind of site.", "In the search for starts this pair at +3 and +2 lay above its separated parts at every Fermi level, so there it isn't bound, and would last only while they can't move."]}, "run_times": ["HSE06 relaxation and search for lower electronic states in our DFT code, 3 runs (170 atoms): 23 to 44 s each on one H100.", "HSE06 in our DFT code: both charges' relaxations, the points of both curves, and the searches for lower electronic states (170 atoms): 181 s on one H100.", "HSE06 relaxation of the perfect supercell, and band edges in the primitive cell, in our DFT code (170 atoms): 19 s on one H200.", "HSE06 electron–phonon couplings with the band edges in our DFT code (170 atoms): 183 s on one H100.", "DD-r²SCAN in our DFT code: both charges' relaxations, the points of both curves, and the searches for lower electronic states (170 atoms): 277 s on one H100.", "DD-r²SCAN relaxation of the perfect supercell, and band edges in the primitive cell, in our DFT code (170 atoms): 23 s on one H200.", "HISS in our DFT code: both charges' relaxations, the points of both curves, and the searches for lower electronic states (170 atoms): 361 s on one H100.", "HISS relaxation of the perfect supercell, and band edges in the primitive cell, in our DFT code (170 atoms): 51 s on one H200.", "r²SCAN in our DFT code: both charges' relaxations, the points of both curves, and the searches for lower electronic states (170 atoms): 1,063 s on 32 vCPUs (Intel Xeon 6975P-C).", "r²SCAN relaxation of the perfect supercell, and band edges in the primitive cell, in our DFT code (170 atoms): 30 s on 32 vCPUs (AMD EPYC)."]}